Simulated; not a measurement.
{"formula": "Ca2Pt2Zn3Ga", "space_group": "Cm", "property": "orbital make-up of the electronic states", "method": {"name": "r²SCAN, with Löwdin's projections of the states", "program": "our DFT code", "known_error": "In our tests on 61 crystals, our DFT code and VASP agreed within 0.05 eV on a centre and 1 point on a share nine times in ten, but another choice of orbitals often changes a share by 10 to 60% of itself, and typically moves a centre by 0.1 eV, or by 0.3 for an early metal's d and 0.7 for a metal's p."}, "notes": ["Our DFT code projects the states on free atoms' orbitals, made orthogonal by Löwdin's method, and our own script averages over energy, so counts and shares are approximate.", "A shell's centre is the mean energy of the middle 80% of its filled states, over all its element's atoms, and its marks are the means around their 10% and 90% points. Its count includes its share of the bonds, so a formally empty shell has one too.", "In our tests against measurement (in arXiv:1505.05245 and arXiv:2007.11150), r²SCAN put the d states of Zn and Cd 1.6 to 3.2 eV too high.", "Energies are from the Fermi level, and states are counted down to −12 eV, or −17 for Zn 3d, Ga 4s and Ga 4p. A shell may have gaps between its marks, so its centre is a mean and needn't be a level. Weight in a distant band can pull a mark far out, and the centre too.", "Densities of states are of both spins, and are converged to about 5%, except beside narrow peaks and in dips. Those at the Fermi level are averaged over about 0.1 eV, so beside a steep edge they take in its tail.", "The empty d shell of Ca is projected on for the shares, and not for the counts.", "The d shell of Ca is wide enough to take in part of the neighbours' states, so its weight at the Fermi level can be too high.", "These states are calculated without spin–orbit coupling, which would split Pt 5d."], "caution": "Some of these results are doubtful; see the notes after them.", "values": {"filled_shells": {"Pt 5d": {"electrons_per_atom": 9.4, "centre_eV": -3.46, "lower_mark_eV": -5.2, "upper_mark_eV": -2.2}, "Zn 3d": {"electrons_per_atom": 10.0, "centre_eV": -7.31, "lower_mark_eV": -7.6, "upper_mark_eV": -6.9}, "Ga 4s": {"electrons_per_atom": 1.5, "centre_eV": -6.38, "lower_mark_eV": -8.7, "upper_mark_eV": -1.5}, "Ga 4p": {"electrons_per_atom": 2.8, "centre_eV": -2.89, "lower_mark_eV": -6.2, "upper_mark_eV": -0.3}}, "states_at_the_fermi_level_per_eV_per_atom": 0.44, "mean_states_per_eV_per_atom_in_ranges_from_the_fermi_level": {"−1.5 to 0 eV": 0.37, "−0.3 to 0 eV": 0.47, "0 to 0.3 eV": 0.44, "0 to 1.5 eV": 0.41}, "shares_at_the_fermi_level_percent": {"Ca 3d": 24, "Ga 4p": 22, "Pt 5d": 11, "Ga 4s": 2, "Zn 3d": 1, "the rest": 41}, "states_at_the_fermi_level_per_eV_per_atom_of_its_element": {"Ca 3d": 0.42, "Pt 5d": 0.2, "Zn 3d": 0.009, "Ga 4s": 0.053, "Ga 4p": 0.76}}, "structure": {"cell": {"a": 10.157, "b": 4.173, "c": 7.227, "beta": 90.94}, "sites": [["Ca", "2a", 0, 0, 0], ["Ca", "2a", 0.1343, 0, 0.5008], ["Pt", "2a", 0.2825, 0, 0.9889], ["Pt", "2a", 0.849, 0, 0.5065], ["Zn", "2a", 0.4107, 0, 0.3067], ["Zn", "2a", 0.4284, 0, 0.6893], ["Zn", "2a", 0.7252, 0, 0.1929], ["Ga", "2a", 0.7128, 0, 0.8053]], "relaxed_in": "r²SCAN", "starting_structure": "a calculated one from the Open Quantum Materials Database"}, "ground_state": {"method": "r²SCAN", "program": "our DFT code", "energy_above_hull_meV_per_atom": 26, "magnetic_order": "none"}, "notes_on_the_results": {"notes": ["Within 1.5 eV of the Fermi level the density of states, per eV and atom and averaged over about 0.1 eV, is highest (0.50) at −0.10 eV. Within 1.5 eV of the Fermi level it is lowest (0.30) at −0.60 eV.", "The rest of the states lies in shells that aren't named, such as most elements' outer s, or in no orbital, as between the atoms. At the Fermi level it is so large that the named shells are a poor description. Most metals' empty p shells aren't projected on, so their neighbours' counts and shares take in part of that weight."]}, "run_times": {"this_property": ["Our DFT code, r²SCAN single point with density of states, 2 runs (8 atoms, 405 k-points, 2,601-point k-mesh for the density of states): 61 to 81 s each on 16 vCPUs (AMD EPYC).", "Of these, the runs added for the analysis of the shells (methods run: r²SCAN) used 22 vCPU-minutes.", "Of these, the runs added for the analysis of the Fermi level (methods run: r²SCAN) used 16 vCPU-minutes.", "A calculation may also rest on runs that weren't added for it."]}}